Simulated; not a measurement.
{"formula": "La3IrSi2", "space_group": "Pnma", "property": "plasma frequency and Fermi velocity", "method": {"name": "r²SCAN", "program": "The DFT code and BoltzTraP2 26.3.1", "known_error": "In our tests on 28 metals, its plasma frequencies missed the measured ones by 13% in the median and were mostly too high, most of all in the magnets Fe and FeSn, at 1.7 and 2.6 times the measured."}, "notes": ["BoltzTraP2 interpolated the bands from 1080 irreducible k-points. The sums over the Fermi surface are at 300 K, without spin–orbit coupling. The plasma frequency is Drude's, unscreened. All electrons are taken to have one mean free path λ, which isn't calculated. Correlations that make electrons heavier are left out."], "structure": {"cell": {"a": 12.2, "b": 4.387, "c": 11.731}, "sites": [["La", "4c", 0.0588, 0.25, 0.1222], ["La", "4c", 0.2162, 0.25, 0.7996], ["La", "4c", 0.3829, 0.25, 0.0556], ["Ir", "4c", 0.1275, 0.25, 0.3594], ["Si", "4c", 0.2974, 0.25, 0.4907], ["Si", "4c", 0.4717, 0.25, 0.8143]], "relaxed_in": "r²SCAN", "starting_structure": "a calculated one from the Alexandria database"}, "values": {"plasma_frequency_eV": 1.25, "rms_fermi_velocity_1e5_m_per_s": 2.42, "resistivity_times_mean_free_path_1e-16_ohm_m2": 81.0, "lowest_plasma_frequency_eV": 0.97, "highest_plasma_frequency_eV": 1.65, "resistivity_times_mean_free_path_along_best_axis_1e-16_ohm_m2": 49.2, "resistivity_times_mean_free_path_along_worst_axis_1e-16_ohm_m2": 123}, "ground_state": {"method": "r²SCAN", "program": "dft", "energy_above_hull_meV_per_atom": 21, "magnetic_order": "none"}, "notes_on_the_results": {"notes": ["The plasma frequency is 1.65 eV along b, 1.02 along c and 0.97 along a, with a root mean square of 1.25. On their own k-mesh, these sums have 0.27 states per eV and atom at the Fermi level.", "The resistivity times λ is 49.2 × 10⁻¹⁶ Ω m² along b, 116 along c and 123 along a, with a harmonic mean of 81.0."]}, "run_times": {"this_property": ["r²SCAN single point with band energies, 10 runs (24 atoms, 84 k-points): from 25 s (bands at 32 k-points) to 1.9 min (bands at 540 k-points) on 16 vCPUs (AMD EPYC), summing to 13 min.", "BoltzTraP2, band interpolation and Boltzmann transport, 5 runs (24 atoms): from 3 s (14 bands, 32 irreducible k-points) to 10 s (16 bands, 1,080 irreducible k-points) on 4 vCPUs (AMD EPYC), summing to 23 s.", "Together these used 3.5 vCPU-hours."]}}